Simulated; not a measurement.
{"formula": "Sc6GeP2Se3", "space_group": "C2/m", "property": "electric field gradients and quadrupole couplings", "method": {"name": "r²SCAN", "program": "dft", "known_error": "In our tests on 74 crystals, 83 quadrupole couplings of various elements lay typically 10% from the measured ones, and within 25% four times in five, though small ones can be far off."}, "notes": ["The gradients are for atoms at rest. Vzz is the tensor's principal value of largest size. A coupling is the size of eQVzz/h, for the isotope's tabulated quadrupole moment Q (Stone, IAEA, INDC(NDS)-0833, 2021). A site's number counts its element's sites in the structure's order."], "caution": "Some of these results are doubtful; see the notes after them.", "structure": {"cell": {"a": 16.784, "b": 3.82, "c": 7.72, "beta": 104.01}, "sites": [["Sc", "4i", 0.1635, 0, 0.0969], ["Sc", "4i", 0.1723, 0, 0.571], ["Sc", "4i", 0.4955, 0, 0.7568], ["Ge", "2a", 0, 0, 0], ["P", "4i", 0.3329, 0, 0.6655], ["Se", "2c", 0, 0, 0.5], ["Se", "4i", 0.3329, 0, 0.1676]], "relaxed_in": "r²SCAN", "starting_structure": "a calculated one from the Alexandria database"}, "values": {"sites": {"Sc1": {"Vzz_1e21_V_per_m2": -1.05, "asymmetry": 0.2, "Vzz_axis": "along its bonds to Ge and Se", "isotope": "45Sc", "quadrupole_coupling_size_MHz": 5.56, "highest_NQR_line_MHz": 1.19}, "Sc2": {"Vzz_1e21_V_per_m2": 0.21, "asymmetry": 0.03, "Vzz_axis": "at 48° to its shortest bond (to P)", "isotope": "45Sc", "quadrupole_coupling_size_MHz": 1.12, "highest_NQR_line_MHz": 0.24}, "Sc3": {"Vzz_1e21_V_per_m2": 1.01, "asymmetry": 0.27, "Vzz_axis": "along its bonds to P and Se", "isotope": "45Sc", "quadrupole_coupling_size_MHz": 5.37, "highest_NQR_line_MHz": 1.14}, "Ge": {"Vzz_1e21_V_per_m2": 0.32, "asymmetry": 0.96, "isotope": "73Ge", "quadrupole_coupling_size_MHz": 1.51, "highest_NQR_line_MHz": 0.232}, "P": {"Vzz_1e21_V_per_m2": -0.16, "asymmetry": 0.83}, "Se1": {"Vzz_1e21_V_per_m2": 1.44, "asymmetry": 0.63}, "Se2": {"Vzz_1e21_V_per_m2": 0.93, "asymmetry": 0.36}}}, "ground_state": {"method": "r²SCAN", "program": "dft", "energy_above_hull_meV_per_atom": 5, "magnetic_order": "none"}, "notes_on_the_results": {"notes": ["At Ge, P, Se1 and Se2, a coarser mesh of k-points may change the gradient by up to a quarter, or by 0.04 × 10²¹ V/m² where it is small.", "Where the asymmetry is near 1, Vzz's sign and axis say little."]}, "run_times": {"this_property": ["r²SCAN single point with electric field gradients, 2 runs (12 atoms): 20 s (450 k-points) and 33 s (972 k-points) on 16 vCPUs (AMD EPYC)."]}}